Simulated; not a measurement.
{"formula": "GaV4S8", "space_group": "F-43m", "property": "a calculation that gave no result", "of": "the paramagnet's gap, local moment and mass enhancement, from its frontier d bands alone", "method": {"name": "DMFT on the frontier bands, starting from the crystal as relaxed in r²SCAN", "program": "Quantum ESPRESSO 7.5", "settings": {"bands": "r2scan", "kelvin": 600}, "in_general": "Dynamical mean-field theory, by quantum Monte Carlo without magnetic order, on only the r²SCAN d bands at the Fermi level, which must stand apart. U and J come from the constrained RPA, raised by 15% (PBEsol's by 30%) where only some d orbitals count. Only density–density terms are kept. Correlations between atoms, spin–orbit coupling and other bands, which may narrow a gap, are left out. Quantum ESPRESSO gives the bands, our DFT code U and J, w2dynamics the impurity's solution, and TRIQS the lattice sums. Our own scripts choose the bands, run the loop, fit the self-energy, and derive gaps, masses and γ."}, "notes": ["Its times may leave out other runs that it had begun."], "structure": {"cell": {"a": 9.703}, "sites": [["Ga", "4a", 0, 0, 0], ["V", "16e", 0.3938, 0.3938, 0.3938], ["S", "16e", 0.1357, 0.1357, 0.1357], ["S", "16e", 0.6284, 0.6284, 0.6284]], "relaxed_in": "r²SCAN", "starting_structure": "a measured one from the Crystallography Open Database"}, "notes_on_the_results": {"notes": ["In r²SCAN without spin, other bands cross V's d bands or pass the Fermi level beside them, and this tool doesn't disentangle bands, so neither some of the d orbitals nor all five can be treated alone. Its states at the Fermi level are mostly of three d orbitals. Bands from beneath, with little of V's d character, cross or mix with their bands in 4% of the zone, about 0.6 eV below the Fermi level. Bands from above, largely V's other d states, cross or mix with their bands in 73% of the zone, about 1.5 eV above the Fermi level. Bands from beneath, with little of V's d character, cross or mix with all five orbitals' bands in 4% of the zone. Bands from above, with little of V's d character, cross or mix with all five orbitals' bands in 54% of the zone."]}, "run_times": {"this_calculation": ["Quantum ESPRESSO, r²SCAN ground state and orbital-projected bands (13 atoms): 3.1 min on 16 vCPUs (AMD EPYC)."]}}